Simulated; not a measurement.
{"formula": "GaPoBr", "space_group": "P2_1/c", "property": "point defect", "of": {"defect": "Br vacancy"}, "method": {"name": "DD-RSH-CAM supercell at one k-point, with the atoms held where r²SCAN+rVV10 left them after a search in PBEsol, and corrected for its size", "program": "VASP 6.6.1, with our DFT code for the band gap and the permittivities, and pydefect 0.10.1 for the correction", "known_error": "Seven anion vacancies' levels were 0.2 eV from measured ones on average."}, "notes": ["Charges from +1 to −1 were calculated, in a supercell of 48 atoms whose images lie 11.0 Å apart. There, at one mean-value k-point, away from Γ, VASP relaxed five defect structures with PBEsol, and then, with r²SCAN+rVV10, the best at each charge that the defect held. A relaxation stops, often at its first step in the second functional, once it is predicted to gain under 4 meV more in the first or 8 meV in the second, and that gain is counted. One that runs out of steps may have up to 50 meV left. The size correction (after Kumagai and Oba) uses a static permittivity of 6.0 to 12.3 by axis.", "The remaining notes are on the crystal's structure and ground state.", "Nearly all the compounds of Po from which the hull is built are copies of like elements' compounds, so a missing competing phase is likelier than usual.", "Without spin–orbit coupling, the gap in r²SCAN+rVV10 of a compound of Pb, Bi or Po can be far wider than the real one, as it is in PbTe and Bi₂Te₃.", "With spin–orbit coupling a gap in r²SCAN+rVV10 is usually too narrow, so it needn't be nearer the real one than the gap without."], "caution": "Some of these results are doubtful; see the notes after them.", "values": {"host_band_gap_eV": 2.64, "stable_charges": [1, 0, -1], "transition_levels": [{"charges": "+1/0", "above_valence_band_eV": 1.5, "below_conduction_band_eV": 1.14}, {"charges": "0/-1", "above_valence_band_eV": 1.54, "below_conduction_band_eV": 1.1}]}, "structure": {"cell": {"a": 7.424, "b": 7.317, "c": 8.154, "beta": 117.71}, "sites": [["Ga", "4e", 0.0341, 0.1999, 0.3983], ["Po", "4e", 0.2063, 0.6379, 0.9322], ["Br", "4e", 0.3195, 0.1153, 0.0833]], "relaxed_in": "r²SCAN+rVV10", "starting_structure": "a guess, made by putting other elements into another crystal's structure, with its cell estimated from like compounds, by learned potentials and a fit to DFT's volumes"}, "ground_state": {"method": "r²SCAN+rVV10", "program": "our DFT code", "energy_above_hull_meV_per_atom": 20, "magnetic_order": "none"}, "notes_on_the_results": {"notes": ["VASP then ran DD-RSH-CAM on three of the defect's structures and on the perfect cell, with the atoms held. Those are the states that were stable in r²SCAN or might become so, and the hybrid hasn't tested any other charge. The valence-band top is the perfect cell's highest level, moved by r²SCAN's step from its k-point to the true top, and the gap of 2.6 eV is DD-RSH-CAM's by our DFT code. These values leave out spin–orbit coupling, which narrows the ground state's gap by 0.56 eV. DD-RSH-CAM's share of exact exchange falls from 100% at short range to 15% at long range, which is the inverse of the crystal's electronic permittivity, and is half way between at 0.4 Å.", "As the Fermi level rises through the gap, the defect's charge goes from +1 to 0, then −1. (+1/0) lies 1.50 eV above the valence-band top and 1.14 eV below the conduction-band bottom. (0/−1) lies 1.54 eV above the valence-band top and 1.10 eV below the conduction-band bottom.", "Counting from the valence-band top, the study from r²SCAN+rVV10's energies, in HSE06's gap of 2.2 eV, has (+1/0) at 1.10 eV; (0/−1) at 1.23 eV. That puts (+1/0) 1.09 eV and (0/−1) 0.97 eV below HSE06's conduction-band bottom.", "At a charge of +1, its nearest Ga (at first 2.37 Å away) moves about 0.95 Å outwards. At a charge of 0, with one unpaired electron and 44% of the atoms' spin on one Ga, its nearest Ga (at first 2.37 Å away) moves about 0.25 Å inwards. At a charge of −1, its nearest Ga (at first 2.37 Å away) moves about 0.9 Å inwards.", "The charge 0 is stable by only 0.02 eV, which is within this method's error, so it may not be stable at all.", "The remaining notes are on the crystal's structure and ground state.", "The crystal lies 20 meV per atom above another structure of this formula, one built by analogy with a form of GaTeCl, in space group Pnnm."]}, "run_times": {"this_property": ["Our DFT code, r²SCAN DFPT permittivity and Born charges with their ground state (12 atoms, 36 k-points, 360-point k-mesh for the field's response in a reduced basis): 19 min on 16 vCPUs (Intel Xeon).", "Our DFT code, RPA@r²SCAN dielectric matrix at one q-point with its ground state (12 atoms, 2 k-points, 1,636 empty bands, 150 eV screening cutoff): 82 s on 16 vCPUs (Intel Xeon).", "Our DFT code, DD-RSH-CAM single point (12 atoms, 30 k-points): 2.7 min on 16 vCPUs (Intel Xeon).", "Our DFT code, DD-RSH-CAM's screened stand-in single point with band energies (12 atoms, 30 k-points, bands at 2 k-points): 3.8 min on 16 vCPUs (Intel Xeon).", "Our DFT code, r²SCAN single point (12 atoms, 30 k-points): 18 s on 4 vCPUs (Intel Xeon).", "Our DFT code, r²SCAN single point (12 atoms, 5×5×5 k-mesh): 14 s on 16 vCPUs (Intel Xeon).", "Our DFT code, r²SCAN single point with band energies (12 atoms, 30 k-points, bands at 85 k-points): 25 s on 16 vCPUs (Intel Xeon).", "Our DFT code, r²SCAN single point with band energies, 3 runs (12 atoms): from 23 s (30 k-points, bands at 10 k-points) to 44 s (48 k-points, bands at 4 k-points) on 4 vCPUs (Intel Xeon), summing to 1.7 min.", "Our DFT code, HSE06 single point with band energies (12 atoms, 30 k-points, bands at 2 k-points): 3.3 min on 16 vCPUs (Intel Xeon).", "Our DFT code, r²SCAN DFPT Γ-point phonons, permittivity and Born charges with their ground state (12 atoms, 36 k-points, 360-point k-mesh for the field's response in a reduced basis): 26 min on 16 vCPUs (Intel Xeon).", "pydefect, finite-size charge corrections, 6 runs: 2 to 4 s each on 4 vCPUs (Intel Xeon), summing to 17 s.", "Its runs, timed or not, include those on the perfect crystal, and the semilocal search for the defect's structures."]}}